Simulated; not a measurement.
{"formula": "RbBiIn2I6", "space_group": "R3", "property": "Bader charges", "method": {"name": "r²SCAN+rVV10, with Bader's analysis of the density", "program": "our DFT code", "known_error": "In our tests on over 100 crystals, our DFT code's and VASP's mean charges of an element differed by 0.01 e in the median, and by about 0.3 e at most, in perchlorates, where our DFT code's match a calculation with all the electrons."}, "notes": ["A Bader charge is not an oxidation state: in a salt it's usually smaller, and in an alloy it also counts how the atoms share the space.", "Our own script averages the atoms' charges, and gives any maximum of the density on a bond between two like atoms of a non-metal or metalloid to those atoms.", "The values leave out spin–orbit coupling.", "The remaining notes are on the crystal's structure and ground state.", "Without spin–orbit coupling, the gap in r²SCAN+rVV10 of a compound of Pb, Bi or Po can be far wider than the real one, as it is in PbTe and Bi₂Te₃.", "With spin–orbit coupling a gap in r²SCAN+rVV10 is usually too narrow, so it needn't be nearer the real one than the gap without."], "caution": "The crystal's structure or ground state is in some doubt; see the notes after the results.", "values": {"mean_charges_e": {"Rb": 0.84, "Bi": 1.2, "In": 0.63, "I": -0.55}, "mean_basin_volumes_Å3": {"Rb": 31.5, "Bi": 24.9, "In": 31.1, "I": 54.6}}, "structure": {"cell": {"a": 8.298, "c": 23.27}, "sites": [["Rb", "3a", 0, 0, 0], ["Bi", "3a", 0, 0, 0.4955], ["In", "3a", 0, 0, 0.3146], ["In", "3a", 0, 0, 0.8274], ["I", "9b", -0.022, 0.2895, 0.571], ["I", "9b", 0.0345, 0.717, 0.4133]], "relaxed_in": "r²SCAN+rVV10", "starting_structure": "a calculated one from the Alexandria database"}, "ground_state": {"method": "r²SCAN+rVV10", "program": "our DFT code", "energy_above_hull_meV_per_atom": 92, "magnetic_order": "none"}, "notes_on_the_results": {"notes": ["The basins leave out 3% of the cell, where the density is under 0.001 electrons per bohr³.", "The remaining notes are on the crystal's structure and ground state.", "The crystal's relaxation moved far from the starting structure."]}, "run_times": {"this_property": ["Our DFT code, r²SCAN+rVV10 single point with Bader charges (10 atoms, 98 k-points): 97 s on 4 vCPUs (Intel Xeon)."]}}